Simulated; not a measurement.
{"series": "Core levels of the products of the adsorption of HI on Si(100)", "what_changes": "how the surface is ended", "about": "These values are gathered from the members' own records, and the series may have further members that aren't given here. A pair of members is compared in the methods that have both. The methods disagree on it if two put it in opposite orders, each by more than any stated margin, and it's otherwise too close to tell if one is within that margin. Signs are counted likewise. A percentage is null where the mean size is within the margin. Agreement between methods doesn't show that they're right.", "quantities": [{"quantity": "I 3d5/2 binding energy from the clean face's vacuum level, in eV", "methods_and_checks": ["Plane-wave PAW DFT in VASP 6.6.1, as the difference of total energies with and without a core hole, corrected on a surface for the hole's periodic images. Each functional takes the same structure, which r²SCAN+rVV10 in our DFT code relaxed, mostly from a learned potential's proposal. Each element's binding energies are tied to one measured line, so the functionals' agreement on their size shows little, and it's their changes between members that test them. The runs have a frozen core, and on our test molecules r²SCAN's 2p shifts of Al, Si, P and S were on average 6 to 7% larger than all-electron PySCF's, by up to 0.6 eV, and some metals' were off by as large a share or more. A small shift whose initial- and final-state parts nearly cancel can be off by a larger one. A member with unlike atoms of an element gives the sort that its note names. Unless the quantity names an element, that atom can be of another element from one member to the next, as the one that binds comes first. Outside metals each face has its own zero, its vacuum level, so a change of binding energy between faces includes that of their potentials, and spectra wouldn't show it as it stands. Members can differ in their site and coverage, and their own records have the known errors."], "members": [{"member": "bare Si(100), with buckled dimers (p(2×2))", "note": "3d5/2 of I, bonded to Si of the surface; its sort is unchecked against measurements", "r²SCAN": 624.56, "HSE06": 624.52, "PBEsol": 624.53}, {"member": "Si(100)-(2×1), with one OH and one H on each dimer, and every OH on the same side of the row", "note": "3d5/2 of I, bonded to Si of the surface; its sort is unchecked against measurements", "r²SCAN": 624.25, "HSE06": 624.27, "PBEsol": 624.23}], "agreement": {"margin": 0.1, "all methods": {"on_each_member's_sign": {"agree": 2, "disagree": 0}, "on_each_pair's_order": {"agree": 1, "disagree": 0}}, "HSE06 against r²SCAN": {"on_each_member's_sign": {"agree": 2, "disagree": 0}, "on_each_pair's_order": {"agree": 1, "disagree": 0}, "mean_difference": -0.01, "mean_absolute_difference_as_percent_of_the_mean_size": 0.0, "mean_absolute_difference_in_changes_between_members_as_percent_of_their_mean_size": 19.4}, "PBEsol against r²SCAN": {"on_each_member's_sign": {"agree": 2, "disagree": 0}, "on_each_pair's_order": {"agree": 1, "disagree": 0}, "mean_difference": -0.025, "mean_absolute_difference_as_percent_of_the_mean_size": 0.0, "mean_absolute_difference_in_changes_between_members_as_percent_of_their_mean_size": 3.2}}}, {"quantity": "shift from free HI's I bonded to H, in eV", "methods_and_checks": ["Plane-wave PAW DFT in VASP 6.6.1, as the difference of total energies with and without a core hole, corrected on a surface for the hole's periodic images. Each functional takes the same structure, which r²SCAN+rVV10 in our DFT code relaxed, mostly from a learned potential's proposal. Each element's binding energies are tied to one measured line, so the functionals' agreement on their size shows little, and it's their changes between members that test them. The runs have a frozen core, and on our test molecules r²SCAN's 2p shifts of Al, Si, P and S were on average 6 to 7% larger than all-electron PySCF's, by up to 0.6 eV, and some metals' were off by as large a share or more. A small shift whose initial- and final-state parts nearly cancel can be off by a larger one. A member with unlike atoms of an element gives the sort that its note names. Unless the quantity names an element, that atom can be of another element from one member to the next, as the one that binds comes first. Outside metals each face has its own zero, its vacuum level, so a change of binding energy between faces includes that of their potentials, and spectra wouldn't show it as it stands. Members can differ in their site and coverage, and their own records have the known errors."], "members": [{"member": "bare Si(100), with buckled dimers (p(2×2))", "note": "3d5/2 of I, bonded to Si of the surface; counted from free HI's I bonded to H; its sort is unchecked against measurements", "r²SCAN": -3.0, "HSE06": -3.04, "PBEsol": -3.03}, {"member": "Si(100)-(2×1), with one OH and one H on each dimer, and every OH on the same side of the row", "note": "3d5/2 of I, bonded to Si of the surface; counted from free HI's I bonded to H; its sort is unchecked against measurements", "r²SCAN": -3.31, "HSE06": -3.29, "PBEsol": -3.33}], "agreement": {"margin": 0.1, "all methods": {"on_each_member's_sign": {"agree": 2, "disagree": 0}, "on_each_pair's_order": {"agree": 1, "disagree": 0}}, "HSE06 against r²SCAN": {"on_each_member's_sign": {"agree": 2, "disagree": 0}, "on_each_pair's_order": {"agree": 1, "disagree": 0}, "mean_difference": -0.01, "mean_absolute_difference_as_percent_of_the_mean_size": 1.0, "mean_absolute_difference_in_changes_between_members_as_percent_of_their_mean_size": 19.4}, "PBEsol against r²SCAN": {"on_each_member's_sign": {"agree": 2, "disagree": 0}, "on_each_pair's_order": {"agree": 1, "disagree": 0}, "mean_difference": -0.025, "mean_absolute_difference_as_percent_of_the_mean_size": 0.8, "mean_absolute_difference_in_changes_between_members_as_percent_of_their_mean_size": 3.2}}}, {"quantity": "shift from the substrate's own line, of a surface atom that the species has changed, in eV", "methods_and_checks": ["Plane-wave PAW DFT in VASP 6.6.1, as the difference of total energies with and without a core hole, corrected on a surface for the hole's periodic images. Each functional takes the same structure, which r²SCAN+rVV10 in our DFT code relaxed, mostly from a learned potential's proposal. Each element's binding energies are tied to one measured line, so the functionals' agreement on their size shows little, and it's their changes between members that test them. The runs have a frozen core, and on our test molecules r²SCAN's 2p shifts of Al, Si, P and S were on average 6 to 7% larger than all-electron PySCF's, by up to 0.6 eV, and some metals' were off by as large a share or more. A small shift whose initial- and final-state parts nearly cancel can be off by a larger one. A member with unlike atoms of an element gives the sort that its note names. Unless the quantity names an element, that atom can be of another element from one member to the next, as the one that binds comes first. Outside metals each face has its own zero, its vacuum level, so a change of binding energy between faces includes that of their potentials, and spectra wouldn't show it as it stands. Members can differ in their site and coverage, and their own records have the known errors."], "members": [{"member": "bare Si(100), with buckled dimers (p(2×2))", "note": "2p3/2 of surface Si bonded to 3 Si, and to I of the species; its sort is unchecked against measurements", "r²SCAN": 0.58, "HSE06": 0.6, "PBEsol": 0.54}, {"member": "Si(100)-(2×1), with one OH and one H on each dimer, and every OH on the same side of the row", "note": "2p3/2 of surface Si bonded to O and 2 Si, and to I of the species; its sort is unchecked against measurements", "r²SCAN": 1.71, "HSE06": 1.72, "PBEsol": 1.56}], "agreement": {"margin": 0.1, "all methods": {"on_each_member's_sign": {"agree": 2, "disagree": 0}, "on_each_pair's_order": {"agree": 1, "disagree": 0}}, "HSE06 against r²SCAN": {"on_each_member's_sign": {"agree": 2, "disagree": 0}, "on_each_pair's_order": {"agree": 1, "disagree": 0}, "mean_difference": 0.015, "mean_absolute_difference_as_percent_of_the_mean_size": 1.3, "mean_absolute_difference_in_changes_between_members_as_percent_of_their_mean_size": 0.9}, "PBEsol against r²SCAN": {"on_each_member's_sign": {"agree": 2, "disagree": 0}, "on_each_pair's_order": {"agree": 1, "disagree": 0}, "mean_difference": -0.095, "mean_absolute_difference_as_percent_of_the_mean_size": 8.3, "mean_absolute_difference_in_changes_between_members_as_percent_of_their_mean_size": 9.7}}}]}